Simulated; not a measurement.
{"material": "amorphous SiO₂/largely crystalline HfO₂ with an oxide layer of 50% Nb and 50% Zr, at 10.9×10¹⁴ cations/cm²", "family": "thinner and thicker dipole layers between amorphous silica and largely crystalline hafnia", "design": {"dopant": "Zr", "codopant": "Nb", "share": 50, "cations": 12}, "added_cations_1e14_per_cm2": {"Nb": 5.44, "Zr": 5.44}, "method": "Learned potentials made this structure. NEP89 quenched the two films, and PET-MAD relaxed them, and then, with every mass set to 25 u, melted the middle of the stack at 5000 K, held it at 3200 K for 4.5 ps, cooled it to 1400 K in 9 ps and then to 100 K, and relaxed it. r²SCAN at 500 eV (PAW, Γ point, dipole correction) then relaxed it for up to 12 steps, towards 0.12 eV/Å. Atoms tagged 0 stayed where the potentials put them, and those tagged 2 moved as one body. The undoped stacks' and crystalline oxides' values were calculated beforehand in the DFT code, with the same PAW files. A threshold shift is the vacuum step of a blank, which is the same stack with a layer of HfO₂, less this stack's. The blank's layer has as many cations as this one. What HSE06 adds to the blank is taken from a blank with eight. No cell was tested for whether bonds still join the silica to the hafnia.", "check_against_measurements": "At this dose the method failed its check. With La, Al and Y, mean shifts from the blank were 0.37 V off, where predicting no shift gives 0.29, though the three came out in the measured order. From the stack with no layer, which wasn't the check's zero, they were 0.20 V off. The measured values were interpolated or scaled from other doses, and the other elements and quantities are unchecked at this one. No measured shift was compared for Nb. No measured shift was compared for Zr.", "limits": "There is no silicon channel, gate metal or fixed charge, and the layer was put at the interface by hand. The potentials have no explicit long-range electrostatics. PET-MAD's energies favour large dipoles more than r²SCAN's do, so it probably exaggerates differences between layers. The slab's free faces can set its gap. The melt's height is fixed by an assumed volume for each oxide, which the added thickness mostly repeats.", "note": "This is one small glass. Its step scatters from glass to glass by 0.6 to 1.2 V, depending on the layer, so only the mean of many is a prediction. A state's shares are as the DFT code divides it among the atoms, and another division would give other shares.", "zero_of_the_shifts": "The blank only adds HfO₂ to HfO₂, which should shift nothing, yet its vacuum step lies 0.41 ± 0.05 V from that of the stack with no layer, for an unknown cause. So the zero of these shifts is unsure by about that much, and those from the blank were mostly more negative than the measured ones. This layer's mean shift is negative from the blank and positive from the stack with no layer, so the calculation doesn't show which way it moves a threshold.", "threshold_shift_of_all_cells_V": {"mean": -0.252, "standard_error": 0.07, "cells": 127, "mean_from_the_stack_with_no_layer": 0.148}, "r2SCAN": {"vacuum_step_hafnia_less_silica_eV": -1.986, "slab_gap_eV": 3.475, "highest_filled_state_shares": {"O": 0.95, "Si": 0.02, "Hf": 0.0, "Nb": 0.01, "Zr": 0.02}, "lowest_empty_state_shares": {"O": 0.33, "Si": 0.0, "Hf": 0.01, "Nb": 0.61, "Zr": 0.05}, "threshold_shift_V": 0.039, "largest_force_left_eV_per_angstrom": 0.417, "dopants": {"Nb": {"effective_coordination_number": 4.92, "oxygen_bond_angstrom": 1.938, "share_of_its_oxygens_on_Si": 0.08, "share_of_its_oxygens_on_Hf": 0.38}, "Zr": {"effective_coordination_number": 4.87, "oxygen_bond_angstrom": 2.059, "share_of_its_oxygens_on_Si": 0.4, "share_of_its_oxygens_on_Hf": 0.2}}, "Si_O_Si_bridges": 42, "oxygens_on_one_Si": 12, "O_O_bonds": 0}, "structure_from_the_learned_potentials": {"cell_angstrom": [10.5, 10.5, 31.0], "elements": "O O O O O Si O Si O O O O Si O Si O Si O Si O O O O Si O Si Si Si O Si O O O Si O Si Si O Si Si O O Si O O Si O Si O O O O O O O Si Si O O O O Si O O O O O O Si O O Si O O O O Hf O Hf Hf Hf Hf O O O O O O O Hf O O O O O O Hf O Hf Hf O O O O O O Hf O O O O Hf O Hf O O O Hf O Hf O O O O Hf O O O O O Hf Hf Hf O O Hf Hf O O Hf O Hf Hf Hf O O Nb Nb O Zr O O O O Nb Nb O O O O O O Zr O O O O Zr Zr O Nb O Zr O O O O O O O Zr O Nb", "tags": "111010001010100110011111111010010001111111010010001100111010000001000010112111222221212221211121221211112122112121212222221122122212111112112112111111111111111111111111111111111111111", "positions_angstrom": [[4.033, 1.964, 10.282], [9.124, 4.916, 10.289], [6.524, 4.812, 11.28], [7.817, 4.798, 8.057], [0.002, 3.718, 12.449], [1.522, 1.25, 6.306], [5.402, 3.393, 7.8], [4.64, 0.647, 6.437], [3.973, 8.33, 13.868], [2.52, 8.545, 5.486], [4.241, 4.792, 9.825], [1.077, 5.396, 6.787], [4.488, 0.592, 9.545], [9.558, 6.74, 8.018], [8.636, 4.002, 6.901], [9.484, 0.878, 9.228], [5.132, 7.616, 12.948], [3.071, 0.876, 6.192], [10.462, 2.067, 8.66], [5.978, 8.698, 12.097], [2.245, 7.899, 10.066], [7.733, 6.768, 10.044], [4.061, 1.218, 12.957], [10.304, 1.325, 15.304], [10.118, 1.192, 11.713], [1.386, 8.593, 11.275], [6.661, 10.092, 11.653], [1.106, 8.886, 6.204], [6.816, 0.557, 12.95], [4.436, 5.568, 5.805], [0.708, 10.421, 5.743], [0.554, 2.874, 9.919], [4.964, 9.688, 5.804], [10.241, 6.297, 6.599], [1.336, 2.779, 5.701], [7.478, 1.511, 14.07], [4.913, 4.978, 11.306], [8.153, 9.946, 11.055], [3.655, 2.316, 11.84], [9.575, 0.072, 10.65], [1.787, 6.41, 15.314], [8.45, 5.818, 12.794], [2.011, 4.146, 6.333], [0.102, 9.318, 10.602], [1.316, 8.785, 7.83], [4.153, 4.334, 8.285], [2.05, 2.302, 11.949], [5.995, 3.208, 6.276], [0.04, 7.7, 5.821], [4.352, 5.691, 7.426], [0.91, 7.418, 12.354], [4.558, 6.429, 11.979], [7.597, 3.036, 6.17], [9.241, 5.176, 5.931], [3.166, 10.156, 9.429], [0.536, 2.534, 11.503], [7.947, 5.611, 11.258], [9.753, 3.099, 7.642], [8.844, 0.848, 14.677], [5.626, 4.54, 5.411], [3.855, 8.33, 7.725], [4.02, 8.399, 6.095], [4.667, 7.1, 5.359], [5.421, 1.825, 5.672], [1.115, 1.322, 7.851], [5.719, 0.091, 10.447], [2.792, 3.655, 7.686], [5.012, 0.698, 8.022], [2.661, 8.774, 8.747], [3.067, 4.83, 5.291], [4.278, 3.772, 12.185], [8.626, 5.834, 8.987], [5.705, 0.19, 22.032], [2.168, 2.903, 21.855], [2.218, 1.929, 25.708], [7.52, 8.331, 16.475], [3.963, 9.169, 21.611], [9.247, 8.128, 21.704], [7.467, 8.326, 25.281], [2.216, 5.74, 24.185], [0.467, 8.328, 25.283], [0.468, 3.076, 25.283], [7.468, 6.853, 23.893], [7.444, 7.834, 19.899], [0.466, 9.578, 23.698], [7.331, 0.62, 17.324], [0.468, 1.605, 23.893], [5.718, 7.181, 25.707], [0.468, 4.328, 23.7], [5.727, 6.672, 20.318], [9.215, 9.62, 25.654], [5.761, 8.147, 21.82], [2.31, 5.444, 21.977], [9.841, 5.938, 15.094], [9.216, 1.929, 25.706], [7.474, 2.482, 20.123], [3.968, 8.326, 25.284], [7.466, 1.604, 23.892], [5.646, 1.42, 20.389], [5.716, 5.74, 24.185], [5.692, 2.903, 21.838], [0.396, 2.493, 20.066], [5.723, 5.434, 21.971], [7.573, 5.284, 20.038], [2.217, 7.18, 25.709], [9.183, 0.174, 22.015], [5.716, 0.491, 24.182], [9.217, 7.179, 25.708], [7.338, 0.02, 20.005], [4.003, 5.199, 19.9], [3.965, 4.326, 23.702], [0.497, 9.19, 21.578], [7.466, 9.577, 23.697], [2.233, 6.568, 20.26], [3.965, 9.576, 23.7], [0.58, 7.828, 19.835], [2.214, 9.621, 25.657], [2.216, 0.491, 24.183], [0.467, 6.854, 23.894], [9.217, 0.492, 24.182], [5.717, 1.93, 25.708], [5.716, 4.372, 25.659], [2.183, 8.093, 21.787], [9.187, 5.449, 22.014], [7.467, 3.076, 25.283], [3.967, 1.604, 23.894], [0.47, 5.342, 20.159], [3.967, 6.853, 23.897], [7.465, 4.327, 23.7], [2.214, 4.371, 25.66], [7.45, 3.984, 21.613], [9.217, 5.74, 24.184], [7.462, 9.23, 21.561], [5.102, 1.292, 18.204], [0.426, 10.497, 20.022], [2.175, 1.379, 20.355], [3.934, 3.981, 21.579], [9.216, 4.37, 25.656], [2.178, 0.16, 22.009], [9.18, 1.417, 20.444], [5.717, 9.622, 25.656], [0.451, 3.971, 21.606], [9.29, 6.614, 20.279], [3.967, 3.076, 25.284], [7.888, 3.206, 17.323], [6.324, 1.83, 15.222], [7.468, 5.007, 17.885], [0.449, 7.516, 14.175], [1.134, 0.995, 14.403], [9.362, 4.148, 13.929], [2.647, 8.653, 17.668], [3.962, 10.454, 20.082], [2.198, 9.669, 12.145], [6.166, 7.008, 14.02], [4.241, 5.024, 17.716], [6.205, 2.318, 17.034], [1.565, 8.872, 14.779], [5.867, 3.85, 18.395], [7.412, 5.474, 16.1], [3.972, 7.689, 20.118], [0.249, 7.857, 16.945], [9.244, 5.834, 18.179], [3.219, 7.844, 15.751], [2.254, 0.654, 18.335], [0.018, 0.49, 16.694], [5.88, 6.196, 18.272], [3.88, 2.5, 20.139], [2.745, 0.005, 13.845], [0.514, 6.016, 17.003], [9.2, 2.874, 21.89], [3.87, 10.204, 17.791], [10.194, 2.968, 15.375], [7.854, 7.095, 14.934], [9.186, 9.348, 18.535], [4.295, 6.304, 16.347], [4.359, 3.531, 16.646], [2.277, 5.662, 18.064], [3.77, 10.135, 15.893], [5.425, 9.17, 18.169], [7.848, 2.99, 13.535], [0.618, 9.64, 17.998], [9.308, 8.328, 14.157], [7.409, 9.419, 17.991]]}, "structure_after_r2SCAN": {"cell_angstrom": [10.5, 10.5, 31.0], "elements": "O O O O O Si O Si O O O O Si O Si O Si O Si O O O O Si O Si Si Si O Si O O O Si O Si Si O Si Si O O Si O O Si O Si O O O O O O O Si Si O O O O Si O O O O O O Si O O Si O O O O Hf O Hf Hf Hf Hf O O O O O O O Hf O O O O O O Hf O Hf Hf O O O O O O Hf O O O O Hf O Hf O O O Hf O Hf O O O O Hf O O O O O Hf Hf Hf O O Hf Hf O O Hf O Hf Hf Hf O O Nb Nb O Zr O O O O Nb Nb O O O O O O Zr O O O O Zr Zr O Nb O Zr O O O O O O O Zr O Nb", "tags": "111010001010100110011111111010010001111111010010001100111010000001000010112111222221212221211121221211112122112121212222221122122212111112112112111111111111111111111111111111111111111", "positions_angstrom": [[4.247, 1.829, 10.361], [9.158, 4.922, 10.278], [6.555, 4.527, 11.089], [7.817, 4.798, 8.057], [0.008, 3.584, 12.421], [1.522, 1.25, 6.306], [5.402, 3.393, 7.8], [4.64, 0.647, 6.437], [3.808, 8.167, 13.443], [2.52, 8.545, 5.486], [4.176, 4.686, 9.844], [1.077, 5.396, 6.787], [4.498, 0.471, 9.523], [9.558, 6.74, 8.018], [8.636, 4.002, 6.901], [9.477, 0.864, 9.163], [5.164, 7.484, 12.854], [3.071, 0.876, 6.192], [10.462, 2.067, 8.66], [6.262, 8.408, 12.122], [2.3, 7.854, 10.051], [7.641, 6.686, 10.028], [4.069, 1.058, 12.972], [10.291, 1.15, 15.084], [10.168, 1.057, 11.625], [1.348, 8.515, 11.206], [6.716, 9.826, 11.462], [1.106, 8.886, 6.204], [6.811, 0.406, 12.647], [4.436, 5.568, 5.805], [0.708, 10.421, 5.743], [0.549, 2.859, 9.916], [4.964, 9.688, 5.804], [10.241, 6.297, 6.599], [1.336, 2.779, 5.701], [7.492, 1.317, 13.766], [4.964, 4.763, 11.26], [8.185, 9.796, 10.826], [3.715, 2.176, 11.869], [9.605, -0.019, 10.523], [1.782, 6.167, 15.055], [8.209, 5.705, 12.746], [2.011, 4.146, 6.333], [0.103, 9.21, 10.445], [1.316, 8.785, 7.83], [4.153, 4.334, 8.285], [2.11, 2.216, 11.854], [5.995, 3.208, 6.276], [0.04, 7.7, 5.821], [4.352, 5.691, 7.426], [0.831, 7.366, 12.287], [4.76, 6.228, 11.93], [7.597, 3.036, 6.17], [9.241, 5.176, 5.931], [3.083, 10.192, 9.392], [0.576, 2.418, 11.472], [7.869, 5.477, 11.167], [9.753, 3.099, 7.642], [8.872, 0.686, 14.368], [5.626, 4.54, 5.411], [3.855, 8.33, 7.725], [4.02, 8.399, 6.095], [4.667, 7.1, 5.359], [5.421, 1.825, 5.672], [1.115, 1.322, 7.851], [5.61, -0.374, 10.337], [2.792, 3.655, 7.686], [5.012, 0.698, 8.022], [2.661, 8.774, 8.747], [3.067, 4.83, 5.291], [4.335, 3.633, 12.228], [8.626, 5.834, 8.987], [5.641, -0.808, 21.684], [2.144, 1.938, 21.492], [2.21, 0.894, 25.314], [7.853, 7.433, 16.54], [3.96, 8.212, 21.208], [9.26, 7.119, 21.377], [7.46, 7.292, 24.887], [2.208, 4.705, 23.792], [0.46, 7.293, 24.89], [0.46, 2.041, 24.89], [7.46, 5.818, 23.499], [7.544, 6.933, 19.508], [0.459, 8.543, 23.305], [7.293, -0.155, 16.834], [0.46, 0.57, 23.5], [5.711, 6.146, 25.314], [0.46, 3.293, 23.307], [5.741, 5.74, 19.896], [9.208, 8.586, 25.261], [5.774, 7.162, 21.404], [2.347, 4.469, 21.601], [9.89, 5.713, 14.862], [9.209, 0.894, 25.313], [7.422, 1.505, 19.663], [3.96, 7.291, 24.891], [7.459, 0.569, 23.499], [5.608, 0.49, 20.083], [5.709, 4.705, 23.792], [5.712, 1.948, 21.502], [0.36, 1.432, 19.699], [5.712, 4.469, 21.548], [7.571, 4.332, 19.587], [2.209, 6.145, 25.316], [9.202, -0.836, 21.515], [5.708, -0.544, 23.789], [9.209, 6.144, 25.315], [7.133, -0.98, 19.678], [4.01, 4.28, 19.475], [3.957, 3.291, 23.308], [0.518, 8.185, 21.166], [7.459, 8.542, 23.304], [2.218, 5.604, 19.892], [3.958, 8.541, 23.306], [0.505, 6.773, 19.472], [2.207, 8.586, 25.264], [2.209, -0.544, 23.79], [0.46, 5.819, 23.5], [9.21, -0.543, 23.788], [5.709, 0.896, 25.314], [5.709, 3.337, 25.266], [2.189, 7.109, 21.395], [9.148, 4.424, 21.64], [7.459, 2.041, 24.89], [3.96, 0.569, 23.501], [0.464, 4.304, 19.811], [3.959, 5.818, 23.503], [7.457, 3.292, 23.306], [2.206, 3.336, 25.267], [7.454, 3.011, 21.185], [9.21, 4.706, 23.791], [7.484, 8.22, 21.199], [5.153, 0.567, 17.924], [0.799, 9.417, 19.616], [2.198, 0.452, 20.048], [3.937, 3.063, 21.196], [9.209, 3.335, 25.263], [2.236, -0.832, 21.675], [9.124, 0.395, 19.921], [5.71, 8.587, 25.263], [0.384, 2.925, 21.223], [9.3, 5.616, 19.941], [3.96, 2.041, 24.891], [7.982, 2.508, 17.022], [6.304, 1.482, 14.911], [7.499, 4.341, 17.387], [0.411, 7.395, 14.125], [1.156, 0.852, 14.259], [9.283, 3.938, 13.86], [2.733, 8.013, 17.219], [3.936, 9.547, 19.682], [2.08, 9.649, 12.062], [5.854, 7.031, 14.276], [4.143, 4.29, 17.297], [6.316, 1.543, 16.758], [1.586, 8.688, 14.773], [5.857, 3.162, 17.803], [7.57, 4.791, 15.548], [3.976, 6.764, 19.708], [0.123, 7.528, 16.652], [9.282, 5.122, 17.787], [3.42, 7.329, 15.35], [2.317, 0.069, 17.911], [-0.075, 0.288, 16.45], [5.934, 5.467, 17.822], [3.891, 1.592, 19.82], [2.759, -0.207, 13.771], [0.522, 5.659, 16.759], [9.133, 1.875, 21.466], [3.894, 9.54, 17.474], [10.165, 2.784, 15.248], [7.801, 6.695, 14.674], [9.206, 9.386, 18.371], [4.182, 5.604, 15.963], [3.98, 2.8, 16.371], [2.214, 5.038, 17.755], [3.951, 9.69, 15.609], [5.505, 8.445, 17.721], [7.795, 2.809, 13.274], [0.615, 9.298, 17.498], [9.194, 8.085, 14.123], [7.405, 8.734, 17.756]]}, "run_times": ["melt and quench of 2 cells with the learned potential PET-MAD, 64 runs (183 atoms): 2,606 to 5,944 s each on 4 vCPUs (AMD EPYC, Intel Xeon).", "r²SCAN relaxation, 127 runs (183 atoms): 111 to 763 s each on 16 vCPUs (AMD EPYC, Intel Xeon).", "HSE06 single point, 4 runs (183 atoms): 611 to 882 s each on 16 vCPUs (AMD EPYC, Intel Xeon)."]}